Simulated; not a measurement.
{"formula": "Zr2CO", "space_group": "C2/c", "property": "plasma frequency and Fermi velocity", "method": {"name": "r²SCAN", "program": "The DFT code and BoltzTraP2 26.3.1", "known_error": "In our tests on 28 metals, its plasma frequencies missed the measured ones by 13% in the median and were mostly too high, most of all in the magnets Fe and FeSn, at 1.7 and 2.6 times the measured."}, "notes": ["BoltzTraP2 interpolated the bands from 2186 irreducible k-points. The sums over the Fermi surface are at 300 K, without spin–orbit coupling. The plasma frequency is Drude's, unscreened. All electrons are taken to have one mean free path λ, which isn't calculated. Correlations that make electrons heavier are left out."], "structure": {"cell": {"a": 6.583, "b": 13.122, "c": 5.7, "beta": 124.82}, "sites": [["Zr", "8f", 0.2289, 0.0623, 0.2317], ["Zr", "8f", 0.2393, 0.1876, 0.7297], ["C", "4e", 0, 0.1885, 0.25], ["C", "4e", 0, 0.9364, 0.25], ["O", "4e", 0, 0.4363, 0.25], ["O", "4e", 0, 0.6886, 0.25]], "relaxed_in": "r²SCAN", "starting_structure": "a calculated one from the Alexandria database"}, "values": {"plasma_frequency_eV": 4.93, "rms_fermi_velocity_1e5_m_per_s": 6.29, "resistivity_times_mean_free_path_1e-16_ohm_m2": 13.9, "lowest_plasma_frequency_eV": 3.2, "highest_plasma_frequency_eV": 6.09, "resistivity_times_mean_free_path_along_best_axis_1e-16_ohm_m2": 10.0, "resistivity_times_mean_free_path_along_worst_axis_1e-16_ohm_m2": 27.0}, "ground_state": {"method": "r²SCAN", "program": "dft", "energy_above_hull_meV_per_atom": 45, "magnetic_order": "none"}, "notes_on_the_results": {"notes": ["The plasma frequency is 6.09 eV along b, 5.06 at 9° from [10−1] and 3.20 along [101], with a root mean square of 4.93. On their own k-mesh, these sums have 0.30 states per eV and atom at the Fermi level.", "The resistivity times λ is 10.0 × 10⁻¹⁶ Ω m² along b, 12.8 at 9° from [10−1] and 27.0 along [101], with a harmonic mean of 13.9.", "The remaining notes are on the crystal's structure and ground state.", "Another structure of this formula, one built by analogy with a form of Zr₆C₃O₂N, in space group R-3m, lies 18 meV per atom below the crystal."]}, "run_times": {"this_property": ["r²SCAN single point with band energies, 8 runs (16 atoms, 245 k-points): from 13 s (bands at 124 k-points) to 53 s (bands at 1,093 k-points) on 16 vCPUs (AMD EPYC), summing to 4.0 min.", "BoltzTraP2, band interpolation and Boltzmann transport, 4 runs (16 atoms, 5 bands): from 6 s (124 irreducible k-points) to 38 s (2,186 irreducible k-points) on 4 vCPUs (AMD EPYC), summing to 64 s.", "Together these used 68 vCPU-minutes."]}}